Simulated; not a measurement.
{"formula": "Rb2PuO2Br4", "space_group": "C2/m", "property": "electric field gradients and quadrupole couplings", "method": {"name": "r²SCAN+U (U = 1 eV on Pu)", "program": "dft", "known_error": "In our tests on 74 crystals, none a known magnet or with a U, 83 quadrupole couplings lay typically 10% from the measured ones, but small ones can be far off, and in four salts with nearly degenerate d orbitals Fe's Mössbauer splittings were mostly 1.6 to 3 times too large."}, "notes": ["The gradients are for atoms at rest. Vzz is the tensor's principal value of largest size. A coupling is the size of eQVzz/h, for the isotope's tabulated quadrupole moment Q (Stone, IAEA, INDC(NDS)-0833, 2021).", "Spin–orbit coupling is left out, which can move the gradients at and beside Pu. In our tests it moved some heavy elements' by next to nothing, and Bi's in Bi₂Se₃ by over half.", "The gradients are those of the magnetic state, whose order, uneven filling of the orbitals or slight distortion can give a site a gradient or an asymmetry that the structure's symmetry forbids. Where it makes a site's atoms differ, the largest is given. An NQR line leaves out the hyperfine field of that order, which would split it.", "The remaining notes are on the crystal's structure and ground state.", "r²SCAN+U can choose the wrong magnetic order, or give one to a crystal that really has none."], "caution": "Some of these results are doubtful; see the notes after them.", "values": {"sites": {"Rb": {"Vzz_1e21_V_per_m2": 0.35, "asymmetry": 0.89, "isotope": "87Rb", "quadrupole_coupling_size_MHz": 1.12, "highest_NQR_line_MHz": 0.631}, "Pu": {"Vzz_1e21_V_per_m2": null}, "O": {"Vzz_1e21_V_per_m2": 2.37, "asymmetry": 0.06, "isotope": "17O", "quadrupole_coupling_size_MHz": 1.47, "highest_NQR_line_MHz": 0.441}, "Br": {"Vzz_1e21_V_per_m2": 11.9, "asymmetry": 0.85, "Vzz_axis": "towards a neighbouring Pu", "isotope": "79Br", "quadrupole_coupling_size_MHz": 88.9, "highest_NQR_line_MHz": 49.5}}}, "structure": {"cell": {"a": 12.071, "b": 7.982, "c": 5.908, "beta": 89.77}, "sites": [["Rb", "4i", 0.3527, 0, 0.2638], ["Pu", "2a", 0, 0, 0], ["O", "4i", 0.1027, 0, 0.795], ["Br", "8j", 0.1143, 0.2565, 0.238]], "relaxed_in": "r²SCAN+U (U = 1 eV on Pu)", "starting_structure": "a calculated one, made by putting other elements into a structure from the Materials Project or the Crystallography Open Database and relaxing it with the learned potential PET-OMat"}, "ground_state": {"method": "r²SCAN+U", "program": "dft", "energy_above_hull_meV_per_atom": 103, "magnetic_order": "ferromagnetic", "kind_of_order_is_decided_in_this_method": false}, "notes_on_the_results": {"notes": ["In 10²¹ V/m², Vzz comes out as +117 (asymmetry 0.05) at Pu. That isn't given as a value, since the f shell may be partly filled, and this calculation can't be relied on for which of its orbitals are filled.", "By Löwdin's projections, Br's p orbital along the axis of Vzz holds 1.75 electrons, and the two across it 1.87 each on average. These counts move charge from anions to cations, so they compare only between sites with like neighbours, and to about 0.03 electron. In our tests an imbalance of under 0.2 electron followed the gradient poorly.", "Where the asymmetry is near 1, Vzz's sign and axis say little.", "The remaining notes are on the crystal's structure and ground state.", "The ground state's moments on plutonium are the spins alone, without the orbital moments that spin–orbit coupling brings. The real moments on plutonium, and their order, may be quite different, or they may vanish.", "The magnetic order is undecided, since the lowest states are too close to rank with confidence.", "The gap depends on the order: in r²SCAN+U and on the same k-points, another state, with opposed spins and no net moment, has a gap that is 0.07 eV wider.", "The electrons with a U may settle in several states, and this is the lowest that a search found in this cell."]}, "run_times": {"this_property": ["r²SCAN+U single point with electric field gradients (9 atoms, 150 k-points, spin-polarised): 40 s on 16 vCPUs (Intel Xeon).", "r²SCAN+U single point (9 atoms, 150 k-points, spin-polarised): 40 s on 16 vCPUs (Intel Xeon).", "Together these used 21 vCPU-minutes."]}}